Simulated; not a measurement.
{"formula": "CaBi2Ta2O9", "space_group": "Cmc2_1", "property": "point defect", "of": {"defect": "Ca vacancy"}, "method": {"name": "r²SCAN supercell at one k-point, searched from several starting structures in PBEsol, corrected for its size, and set against HSE06's band edges", "program": "VASP 6.6.1, with our DFT code for the band edges and the permittivity, and pydefect 0.10.1 for the correction", "known_error": "This sort of defect wasn't checked systematically, but donors' levels deeper than 0.1 eV were 0.4 eV from measured ones on average, and anion vacancies' 0.6 eV, and localised holes were up to 0.8 eV too deep; formation energies were 0.5 eV off for Schottky and Frenkel pairs, nearly all in halides, and a like calculation of neutral oxygen vacancies was 0.8 eV off."}, "notes": ["Charges from +2 to −2 were calculated, in a supercell of 112 atoms whose images lie 11.0 Å apart. There, at one mean-value k-point, away from Γ, VASP relaxed 41 defect structures with PBEsol, and then, with r²SCAN, the best at each charge that the defect held. A relaxation stops, often at its first step in the second functional, once it is predicted to gain under 4 meV more in the first or 8 meV in the second, and that gain is counted. One that runs out of steps may have up to 50 meV left. The size correction (after Kumagai and Oba) uses a static permittivity of 55 to 68 by axis.", "At a charge of 0 or above, the vacancy's holes can bond the anions around it in many ways. So further starting structures brought those anions together, or moved one towards the empty site. The most promising new structures, if any, were also relaxed in r²SCAN, and count where it finds them clearly lower. A still lower one isn't ruled out.", "Only the nearest neighbours are listed, so longer bonds may be left out. In such a compound of Bi and Ta, HSE06's gap may be too wide as well as too narrow, and the levels' depths err with it. The edges' error also passes into the formation energies of charged states, and of those with a shallow or localised carrier.", "The remaining notes are on the crystal's structure and ground state.", "With spin–orbit coupling a gap in r²SCAN is usually too narrow, so it needn't be nearer the real one than the gap without."], "caution": "Some of these results are doubtful; see the notes after them.", "structure": {"cell": {"a": 25.101, "b": 5.435, "c": 5.491}, "sites": [["Ca", "4a", 0, 0.2447, 0], ["Bi", "8b", 0.1989, 0.2213, 0.0418], ["Ta", "8b", 0.0815, 0.2525, 0.4659], ["O", "4a", 0, 0.3274, 0.4297], ["O", "8b", 0.0615, 0.0371, 0.7342], ["O", "8b", 0.0858, 0.4483, 0.1515], ["O", "8b", 0.1543, 0.1722, 0.4522], ["O", "8b", 0.251, 0.484, 0.2635]], "relaxed_in": "r²SCAN", "starting_structure": "a measured one from the Crystallography Open Database"}, "values": {"host_band_gap_eV": 4.25, "stable_charges": null, "transition_levels": [{"charges": "0/-1", "above_valence_band_eV": null, "below_conduction_band_eV": null}, {"charges": "-1/-2", "above_valence_band_eV": 0.86, "below_conduction_band_eV": 3.39, "kind": "hole localised at the defect"}], "formation_energy_with_fermi_level_at_valence_band_top_eV": {"+2": 2.23, "+1": 2.54, "0": null, "-1": 4.0, "-2": 4.85}, "formation_energy_with_fermi_level_in_mid_gap_eV": 0.6, "growth_for_these_energies": {"favours_the_defect": "most", "chemical_potentials_from_elements_at_0_K_eV": {"Ca": -6.28}, "in_equilibrium_with": ["O₂ gas at 1000 K and 1 bar", "solid BiTaO₄ from the Materials Project"]}, "opposite_growth": {"chemical_potentials_from_elements_at_0_K_eV": {"Ca": -4.55}, "in_equilibrium_with": ["elemental Bi", "solid Ca₄Ta₂O₉ from the Materials Project"], "adds_to_formation_energy_eV": 1.73}, "unpaired_electrons": {"-1": 1, "-2": 0}, "capture_of_a_carrier": {"charge_before": -1, "captures": "electron", "zero_phonon_line_eV": 3.4, "relaxation_energy_eV": 1.28, "mean_phonon_energy_meV": 53, "huang_rhys_factor": 24.0, "classical_barrier_to_nonradiative_capture_eV": 0.88, "emission_peak_if_radiative_eV": 2.12, "emission_width_at_300_K_eV": 0.7}}, "ground_state": {"method": "r²SCAN", "program": "our DFT code", "energy_above_hull_meV_per_atom": 0, "magnetic_order": "none"}, "notes_on_the_results": {"notes": ["Aligned by the mean electrostatic potential, HSE06's valence-band top lies 0.54 eV below r²SCAN's, and its conduction-band bottom 0.28 eV above r²SCAN's, whose gap is 3.43 eV with the supercell's settings. These values leave out spin–orbit coupling, which narrows the ground state's gap by 0.15 eV. Unless it is said below, a deep level stays put while those edges move, so its depth changes by that edge's shift.", "The level (0/−1) isn't given: a further hole may well be held like the one before it, but this method can't show how deeply. At the level (−1/−2) the hole is localised on a single O (one with 2 Ca and 2 Ta neighbours). Its energy is taken from the orbital that it empties, in the distorted cell with that orbital filled, since r²SCAN would spread it out, and moves with the valence-band top from r²SCAN to HSE06.", "At a charge of −2, its 8 nearest O (at first 2.36 to 2.56 Å away) move about 0.1 Å outwards. At a charge of +1, with one unpaired electron and 90% of the atoms' spin on two O, one O atom nearby moves 1.1 Å, and then has 1 O at 1.35 Å, while one other O atom moves 0.9 Å towards the site. At a charge of +2, one O atom nearby moves 1.8 Å, and then has 2 O at 1.49 Å. At a charge of −1 the defect has the localised hole. 76% of its orbital is on one O. The O's 2 bonds to Ta, of 2.03 Å, lengthen by 0.17 Å, and its 2 bonds to Ca, of 2.39 to 2.94 Å, lengthen by 0.10 Å.", "At a charge of −1 the defect can capture an electron from the conduction-band bottom, which frees 3.40 eV. The atoms then move, by 4.3 amu^½ Å in mass-weighted distance, and give 1.28 eV to phonons, so the emission peaks at 2.12 eV. Of that relaxation, 0.25 eV is the correction for the cell's size, mostly for the ions' polarisation beyond it. The motion and its forces are only those within the cell. By the forces that set off that motion, the phonons' mean energy is 53 meV, and so the Huang–Rhys factor is 24. That makes the band 0.61 eV wide at half its height in the cold, and 0.70 eV at 300 K. The two states' parabolas cross 0.88 eV up, which is the classical barrier to capture without light. Any error in HSE06's gap passes into these energies. Stiff modes rule the phonons' mean energy, so the Huang–Rhys factor is a lower bound. In our tests in GaN, this method's emission peaks were 0.15 to 0.9 eV too low.", "These further numbers aren't settled. By r²SCAN's own states, at +2, +1, 0 and −2, without the trapped one, (+1/−2) lies 0.77 eV above the valence-band top.", "With the Fermi level at the valence-band top, Bi on Ca's site and a distant vacancy of Bi together cost 3.0 eV less, so there this vacancy may turn into such a pair. By this method a hole also traps itself in the perfect crystal, by 0.53 eV, so no more than the rest of its depth binds it to the defect. Whether a charge more positive than 0 is stable isn't known, since that turns on an energy that this method can't give.", "These numbers aren't settled, and are only for information. The charges that came out stable are +2, +1, −1 and −2. With the Fermi level at the valence-band top, the formation energy came out at 3.97 eV or less at a charge of 0. A bound isn't a run's energy, but that of the next charge with a weakly bound carrier added. Counted from the valence-band top, the runs put the level (+2/+1) at 0.32 eV and the level (+1/−1) at 0.73 eV.", "O₂ is taken as no richer than at 1000 K and 1 bar, and all else is at 0 K. With the Fermi level less than 1.83 eV below the conduction-band bottom its energy is below zero, so it would form until it had pushed the Fermi level back.", "The remaining notes are on the crystal's structure and ground state.", "Learned potentials relaxed some other structures of this formula and put them higher, and DFT didn't calculate them, so one may still be lower.", "Without spin–orbit coupling, a wide gap in r²SCAN of an oxide of Bi is typically within about 10% of the measured edge of absorption."]}, "run_times": {"this_property": ["Our DFT code, r²SCAN single point (28 atoms, 36 k-points): 22 s on 4 vCPUs (AMD EPYC).", "Our DFT code, HSE06 single point with band energies (28 atoms, 20 k-points, bands at 2 k-points): 2.3 min on 16 vCPUs (AMD EPYC).", "Our DFT code, r²SCAN single point with band energies (28 atoms, 72 k-points, bands at 4 k-points): 21 s on 16 vCPUs (AMD EPYC).", "Our DFT code, r²SCAN DFPT Γ-point phonons, permittivity and Born charges with their ground state (28 atoms, 36 k-points, further k-points of its own for the field's response): 5.5 min on 4 vCPUs (Intel Xeon 6975P-C).", "Our DFT code, r²SCAN DFPT Γ-point phonons with their ground state (28 atoms, 100 k-points): 2.7 min on 16 vCPUs (AMD EPYC).", "pydefect, finite-size charge corrections, 35 runs: 2 to 5 s each on 4 vCPUs (AMD EPYC), summing to 90 s.", "Its runs, timed or not, include those on the perfect crystal, and any on an element, but not those behind its hull of competing phases."]}}